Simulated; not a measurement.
{"formula": "Gd2UN4", "space_group": "Pbam", "property": "magnetic ground state among collinear orders", "method": {"name": "r²SCAN", "program": "dft", "known_error": "On compounds whose moments are Gd's in our tests, it told rightly whether a magnet has a net moment or is an antiferromagnet in 74 of 88, and gave a net moment to 14 of the 68 antiferromagnets. Its competing phases and elements may have used any of our builds. Put on one zero, their energies agreed within 0.13 meV per atom in nine of ten, but about one magnetic run in fifty ended in another state."}, "notes": ["The moments are spins alone, and a site's is that within a sphere whose radius is about 0.4 of its atom's shortest bond.", "A label such as N2 counts that element's sites, in the structure's order.", "The values with spin–orbit coupling rest on a further run, with no atom moved and the spins started along c. All the others leave it out.", "In our tests against measurement, r²SCAN bound U₂N₃ too strongly, by 0.12 to 0.15 eV per atom, though it had UN's formation energy right.", "The gap in r²SCAN is typically 20 to 30% too narrow, by our tests.", "With spin–orbit coupling a gap in r²SCAN is usually too narrow, so it needn't be nearer the real one than the gap without."], "caution": "Some of these results are doubtful; see the notes after them.", "values": {"magnetic_order": "antiferromagnetic", "kind_of_order_is_decided_in_this_method": true, "net_moment_μB_per_formula_unit": 0.0, "site_moments_μB": {"Gd": [6.88, -6.88], "N2": [0.05, -0.05]}, "with_spin_orbit": {"sizes_of_spin_moments_μB": {"Gd": 6.85}}, "without_it_on_the_same_k_points": {"sizes_of_spin_moments_μB": {"Gd": 6.88}}, "list_of_orders": [{"order": "the ground state's order (spins opposed in none of the Gd–Gd pairs at 3.26 Å, 1/3 at 3.55 Å, none at 4.82 Å and all at 5.37 Å)", "energy_meV_per_magnetic_atom": -0.9}, {"order": "parallel spins", "energy_meV_per_magnetic_atom": 0}, {"order": "spins opposed in none of the Gd–Gd pairs at 3.26 Å, all at 3.55 Å, all at 4.82 Å and all at 5.37 Å", "energy_meV_per_magnetic_atom": 0.1}, {"order": "spins opposed in none of the Gd–Gd pairs at 3.26 Å, 2/3 at 3.55 Å, all at 4.82 Å and none at 5.37 Å", "energy_meV_per_magnetic_atom": 0.6}]}, "structure": {"cell": {"a": 5.856, "b": 9.808, "c": 3.552}, "sites": [["Gd", "4g", 0.0638, 0.3228, 0], ["U", "2b", 0, 0, 0.5], ["N", "4g", 0.2297, 0.0439, 0], ["N", "4h", 0.1431, 0.808, 0.5]], "relaxed_in": "r²SCAN", "starting_structure": "a guess, made by putting other elements into another crystal's structure, and relaxing or resizing it with learned potentials"}, "ground_state": {"method": "r²SCAN", "program": "dft", "energy_above_hull_meV_per_atom": 0}, "notes_on_the_results": {"notes": ["By their coarse meshes of k-points, the list's energies can be several meV off.", "Spins are parallel out to 3.26 Å, and opposed in 1/3 of the Gd–Gd pairs at 3.55 Å and in none at 4.82 Å. The spins form (010) layers 1.4 to 3.5 Å apart, two up and two down. The pairs that N bridges at over 140° are Gd–N–Gd at 4.82 Å (151°), all parallel; and Gd–N–Gd at 5.37 Å (170°), all opposed.", "This is the lowest state found from 13 collinear starts. The list's distances and energies, per Gd, are from rougher runs with fewer k-points, on the structure relaxed from parallel spins. With the full k-points, and relaxed only where that promised a gain, this state lies 0.9 meV per Gd below parallel spins. Relaxing this order promised next to no gain, so its structure is the one to which the parallel start relaxed. The list leaves out further states, from +1.0 up."]}}